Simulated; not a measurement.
{"formula": "RuGe", "space_group": "P2_13", "property": "core-level binding energy in X-ray photoemission", "of": {"line": "Ge 3d5/2"}, "method": {"name": "HSE06 without the valence electrons' spin–orbit coupling, with a core electron taken out of one atom in a supercell of 32 atoms, and the valence electrons relaxed (ΔSCF)", "program": "dft", "known_error": "In our tests without moments, this calculation in HSE06 put 15 measured lines of elements past Ti too low by 0.4 to 2.8 eV, so only differences between one element's crystals should be set against measurements."}, "notes": ["The hole leaves the supercell charged. The DFT code adds 0.06 eV for its periodic images, with the electrons' permittivity of 42.2 that it gives in r²SCAN.", "Counted from the valence band's top, an energy tells as much of that top as of the atom's charge, and a spectrum that is counted from the Fermi level would lie higher.", "The energies are the calculation's own, with no measured line to set their scale. In the supercell, the DFT code's search for a lower state of the electrons was off. Satellites, vibrations and surfaces are left out.", "The remaining notes are on the crystal's structure and ground state.", "In an intermetallic compound, boride, carbide or silicide of a transition metal, the gap in r²SCAN can be too wide as well as too narrow."], "caution": "The crystal's structure or ground state is in some doubt; see the notes after the results.", "values": {"binding_energy_from_the_valence_band_top_eV": 28.95, "counted_from": "the valence band's top"}, "structure": {"cell": {"a": 4.854}, "sites": [["Ru", "4a", 0.3727, 0.3727, 0.3727], ["Ge", "4a", 0.6639, 0.6639, 0.6639]], "relaxed_in": "r²SCAN", "starting_structure": "a calculated one from the Materials Project"}, "ground_state": {"method": "r²SCAN", "program": "dft", "energy_above_hull_meV_per_atom": 7, "magnetic_order": "none"}, "notes_on_the_results": {"notes": ["The same calculation in plain r²SCAN gives 29.91 eV. Part of that difference is the core's own, and alike in all of the element's crystals.", "The energies include +0.05 eV, by which a finer search of the k-points moves their zero in the ground state's own functional.", "The remaining notes are on the crystal's structure and ground state.", "Learned potentials relaxed some other structures of this formula and put them higher, and DFT didn't calculate them, so one may still be lower."]}, "run_times": {"this_property": ["HSE06 single point (8 atoms, 108 k-points): 14 s on 16 vCPUs (AMD EPYC).", "r²SCAN DFPT permittivity and Born charges with their ground state (8 atoms, 250 k-points, 1,024-point k-mesh for the density and further k-points of its own for the field's response): 19 s on 16 vCPUs (AMD EPYC).", "pydefect, image-charge correction: 1 s on 4 vCPUs (AMD EPYC).", "HSE06 ΔSCF core-level binding energy from a ground state and a spin-polarised core-hole run (32 atoms, 3×3×3 k-mesh): 12 min on 16 vCPUs (AMD EPYC).", "r²SCAN single point (8 atoms, 108 k-points): 4 s on 4 vCPUs (AMD EPYC).", "r²SCAN ΔSCF core-level binding energy from a ground state and a spin-polarised core-hole run (32 atoms, 3×3×3 k-mesh): 82 s on 16 vCPUs (Intel Xeon).", "Together these used 3.6 vCPU-hours."]}}